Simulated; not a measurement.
{"material": "amorphous SiO₂/largely crystalline HfO₂ with an oxide layer of 50% Ga and 50% Gd", "family": "dipole layers between amorphous silica and largely crystalline hafnia", "design": {"dopant": "Ga", "codopant": "Gd", "share": 50}, "added_cations_1e14_per_cm2": {"Ga": 3.63, "Gd": 3.63}, "method": "Learned potentials made this structure. NEP89 quenched the two films, and PET-MAD relaxed them, and then, with every mass set to 25 u, melted the middle of the stack at 5000 K, held it at 3200 K for 4.5 ps, cooled it to 1400 K in 9 ps and then to 100 K, and relaxed it. r²SCAN in VASP at 420 eV (PAW, Γ point, dipole correction) then relaxed it for up to 12 steps, towards 0.12 eV/Å. Atoms tagged 0 stayed where the potentials put them, and those tagged 2 moved as one body. A threshold shift is the vacuum step of a blank, which is the same stack with a layer of HfO₂, less this stack's. The learned potential is poor for open 4f shells, so it melted Y in place of Gd, and only the DFT relaxation tells the two apart. There Gd is trivalent, with its 4f electrons held in the core, so their levels are left out of the gap. Our DFT code has no PAW file of Eu, Gd or Yb with 4f in the core, so VASP calculated these cells. The undoped ones are our DFT code's.", "check_against_measurements": "This method missed its check: for six elements, differences between mean shifts were 0.32 V off, where 0.25 was allowed and predicting no change gives 0.44. That supports a large change's direction, and not its size. The other quantities are unchecked. No measured shift was compared for Ga. Measured with Gd alone, in other stacks: about −0.35 V from a cap of unknown dose, though +0.11 V without the gate's silicon overlayer (Caraveo-Frescas et al., Applied Physics Letters, 2012).", "limits": "There is no silicon channel, gate metal or fixed charge, and the layer was put at the interface by hand. The potentials have no explicit long-range electrostatics. PET-MAD's energies favour large dipoles more than r²SCAN's do, so it probably exaggerates differences between layers. The slab's free faces can set its gap. The melt's height is fixed by an assumed volume for each oxide, which the added thickness mostly repeats.", "note": "This is one small glass. Its step scatters from glass to glass by 0.6 to 1.2 V, depending on the layer, so only the mean of many is a prediction. A state's shares are of its weight inside VASP's PAW spheres, and another division would give other shares.", "zero_of_the_shifts": "The blank only adds HfO₂ to HfO₂, which should shift nothing, yet its vacuum step lies 0.26 ± 0.05 V from that of the stack with no layer, for an unknown cause. So the zero of these shifts is unsure by about that much, and those from the blank were mostly more negative than the measured ones. This layer's mean shift is negative from the blank and positive from the stack with no layer, so the calculation doesn't show which way it moves a threshold.", "threshold_shift_of_all_cells_V": {"mean": -0.247, "standard_error": 0.072, "cells": 127, "mean_from_the_stack_with_no_layer": 0.017}, "r2SCAN": {"vacuum_step_hafnia_less_silica_eV": -1.623, "slab_gap_eV": 4.331, "highest_filled_state_shares": {"O": 0.95, "Si": 0.01, "Hf": 0.0, "Ga": 0.02, "Gd": 0.03}, "lowest_empty_state_shares": {"O": 0.14, "Si": 0.0, "Hf": 0.86, "Ga": 0.0, "Gd": 0.0}, "threshold_shift_V": 0.254, "largest_force_left_eV_per_angstrom": 0.073, "dopants": {"Ga": {"effective_coordination_number": 4.34, "oxygen_bond_angstrom": 1.897, "share_of_its_oxygens_on_Si": 0.67, "share_of_its_oxygens_on_Hf": 0.13}, "Gd": {"effective_coordination_number": 5.47, "oxygen_bond_angstrom": 2.282, "share_of_its_oxygens_on_Si": 0.74, "share_of_its_oxygens_on_Hf": 0.26}}, "Si_O_Si_bridges": 39, "oxygens_on_one_Si": 18, "O_O_bonds": 0}, "structure_from_the_learned_potentials": {"cell_angstrom": [10.5, 10.5, 29.0], "elements": "O O Si O O O O Si Si O O Si O O O Si O O Si Si Si O O Si O O O Si O O Si Si O O O O O Si Si O O O Si Si O O Si O O Si O O O O O O O O O Si O Si Si O O O O Si Si O O Si Hf O O O Hf Hf O O O Hf O Hf O Hf Hf O O Hf Hf O O O O Hf O O O O Hf Hf O Hf Hf O O O O O O O O O Hf Hf Hf Hf O O O O O Hf O O Hf O O O O Hf O O O Hf Hf O O O Hf O O O Ga Gd O O O O O O O Ga Ga O O O Gd O Gd Ga Gd O", "tags": "10001011101011000110110111110011001110110101000100010101111001010000100011221212111121222222212221121212211211221112122212211111111212221122122111111111111111111111", "positions_angstrom": [[0.16, 3.592, 10.899], [0.514, 7.755, 8.092], [7.578, 5.099, 6.131], [5.448, 2.96, 7.485], [1.192, 2.353, 12.856], [6.96, 9.418, 5.913], [10.019, 0.876, 11.512], [9.427, 4.668, 10.682], [2.826, 0.466, 9.65], [1.35, 4.02, 5.546], [0.532, 4.147, 17.32], [0.034, 3.964, 6.531], [1.665, 1.419, 10.288], [3.487, 9.103, 13.292], [3.249, 5.728, 5.776], [6.077, 6.374, 8.384], [7.47, 6.648, 5.557], [9.777, 5.962, 9.743], [0.603, 2.064, 11.345], [3.808, 7.034, 6.541], [7.474, 2.758, 11.145], [6.221, 3.694, 11.62], [5.039, 7.69, 5.712], [6.235, 0.113, 15.543], [1.34, 2.562, 15.565], [4.669, 0.029, 15.069], [7.297, 1.309, 10.492], [4.135, 9.026, 11.786], [6.71, 7.757, 7.817], [0.316, 5.029, 7.722], [7.936, 0.327, 9.365], [2.674, 5.691, 13.915], [4.504, 6.445, 7.915], [2.979, 3.756, 7.618], [8.983, 8.882, 12.791], [3.599, 10.261, 10.89], [8.236, 2.773, 12.604], [4.164, 3.02, 8.442], [0.565, 4.045, 15.676], [9.963, 1.026, 14.451], [4.05, 3.232, 5.294], [1.774, 6.272, 9.866], [5.555, 2.891, 5.878], [0.966, 1.602, 14.265], [9.461, 0.794, 8.725], [3.743, 1.508, 8.85], [9.966, 0.881, 7.195], [5.707, 8.893, 11.808], [0.534, 10.145, 6.882], [2.902, 4.169, 6.026], [2.411, 9.718, 8.622], [6.208, 6.384, 9.998], [6.595, 4.036, 5.366], [1.58, 5.151, 15.018], [0.008, 2.388, 6.918], [6.442, 9.188, 16.298], [8.362, 9.414, 10.127], [1.837, 6.337, 12.641], [3.475, 7.617, 11.188], [0.559, 6.25, 8.733], [9.084, 4.483, 5.965], [3.213, 9.919, 14.651], [1.488, 8.949, 7.536], [4.337, 3.905, 9.74], [8.576, 0.774, 6.385], [6.12, 1.372, 5.703], [6.996, 5.216, 7.666], [7.029, 0.372, 6.639], [1.866, 7.217, 11.233], [2.605, 8.134, 6.65], [6.599, 0.377, 8.264], [6.583, 7.89, 6.193], [1.797, 2.119, 18.06], [9.944, 9.05, 15.782], [6.493, 5.566, 23.698], [1.574, 0.318, 21.892], [4.318, 3.814, 19.541], [2.685, 9.065, 22.174], [5.695, 3.668, 18.007], [9.351, 3.817, 21.694], [2.919, 3.89, 18.057], [1.688, 5.581, 18.313], [6.673, 4.088, 14.521], [9.411, 3.84, 19.565], [4.051, 2.068, 23.662], [0.834, 9.017, 17.095], [0.099, 0.315, 23.279], [4.104, 0.319, 21.698], [9.3, 2.068, 23.654], [2.688, 2.068, 22.183], [7.935, 5.566, 22.17], [9.298, 5.571, 23.65], [6.494, 9.061, 23.699], [3.256, 0.831, 17.822], [1.242, 2.066, 23.706], [5.35, 0.313, 23.283], [4.102, 3.815, 21.699], [0.436, 7.101, 17.74], [5.88, 6.012, 16.353], [6.82, 3.814, 21.891], [4.127, 7.245, 19.638], [5.348, 7.313, 23.277], [3.816, 4.672, 13.341], [5.349, 3.814, 23.284], [7.937, 2.065, 22.176], [8.162, 3.779, 17.982], [2.876, 5.569, 20.057], [1.571, 3.816, 21.893], [5.421, 5.584, 19.588], [5.889, 0.055, 18.716], [9.349, 7.315, 21.687], [6.821, 0.315, 21.889], [0.198, 5.466, 19.69], [8.128, 7.207, 18.024], [6.807, 1.972, 18.424], [0.096, 3.816, 23.282], [7.219, 9.089, 18.239], [2.685, 5.568, 22.176], [1.241, 5.569, 23.7], [9.353, 0.32, 21.692], [8.148, 5.523, 19.993], [4.099, 7.314, 21.692], [6.494, 2.062, 23.703], [4.114, 0.445, 19.562], [8.197, 2.081, 20.023], [0.218, 2.254, 19.431], [9.73, 0.392, 19.444], [2.819, 2.098, 20.0], [5.384, 2.115, 19.905], [8.344, 0.357, 18.04], [3.261, 9.095, 20.01], [0.096, 7.316, 23.274], [8.179, 9.002, 20.04], [1.568, 7.316, 21.882], [4.051, 9.064, 23.649], [7.935, 9.065, 22.168], [6.822, 5.415, 18.102], [6.54, 1.492, 16.363], [6.819, 7.315, 21.881], [1.243, 9.063, 23.699], [9.552, 7.24, 19.461], [9.3, 9.067, 23.644], [4.049, 5.569, 23.654], [9.636, 3.932, 15.034], [9.109, 9.829, 14.355], [4.57, 7.791, 16.441], [0.072, 9.042, 19.199], [0.851, 8.456, 11.168], [3.109, 7.002, 17.9], [8.746, 5.477, 11.959], [0.595, 0.454, 17.725], [5.555, 7.941, 18.473], [3.751, 6.609, 14.772], [9.894, 9.583, 11.32], [7.377, 4.63, 12.892], [2.058, 0.453, 14.35], [2.642, 9.026, 15.915], [8.29, 3.678, 10.066], [7.371, 7.66, 11.56], [6.225, 6.183, 12.965], [4.69, 5.228, 11.243], [5.372, 5.433, 14.561], [8.099, 2.442, 14.795], [7.413, 0.183, 14.416]]}, "structure_after_r2SCAN": {"cell_angstrom": [10.5, 10.5, 29.0], "elements": "O O Si O O O O Si Si O O Si O O O Si O O Si Si Si O O Si O O O Si O O Si Si O O O O O Si Si O O O Si Si O O Si O O Si O O O O O O O O O Si O Si Si O O O O Si Si O O Si Hf O O O Hf Hf O O O Hf O Hf O Hf Hf O O Hf Hf O O O O Hf O O O O Hf Hf O Hf Hf O O O O O O O O O Hf Hf Hf Hf O O O O O Hf O O Hf O O O O Hf O O O Hf Hf O O O Hf O O O Ga Gd O O O O O O O Ga Ga O O O Gd O Gd Ga Gd O", "tags": "10001011101011000110110111110011001110110101000100010101111001010000100011221212111121222222212221121212211211221112122212211111111212221122122111111111111111111111", "positions_angstrom": [[0.106, 3.6, 10.714], [0.514, 7.755, 8.092], [7.578, 5.099, 6.131], [5.448, 2.96, 7.485], [1.164, 2.533, 12.717], [6.96, 9.418, 5.913], [10.04, 0.884, 11.491], [9.376, 4.69, 10.594], [2.819, 0.473, 9.619], [1.35, 4.02, 5.546], [0.449, 4.273, 17.189], [0.034, 3.964, 6.531], [1.647, 1.422, 10.23], [3.359, 9.133, 13.122], [3.249, 5.728, 5.776], [6.077, 6.374, 8.384], [7.47, 6.648, 5.557], [9.744, 6.007, 9.697], [0.571, 2.108, 11.239], [3.808, 7.034, 6.541], [7.443, 2.788, 11.1], [6.187, 3.692, 11.616], [5.039, 7.69, 5.712], [6.33, 0.177, 15.251], [1.362, 2.737, 15.439], [4.766, -0.096, 14.841], [7.308, 1.324, 10.477], [4.142, 9.035, 11.689], [6.71, 7.757, 7.817], [0.316, 5.029, 7.722], [7.932, 0.338, 9.349], [2.702, 5.761, 13.873], [4.504, 6.445, 7.915], [2.979, 3.756, 7.618], [9.049, 8.875, 12.707], [3.641, 10.292, 10.824], [8.284, 2.84, 12.516], [4.164, 3.02, 8.442], [0.556, 4.204, 15.549], [10.104, 1.088, 14.367], [4.05, 3.232, 5.294], [1.777, 6.237, 9.839], [5.555, 2.891, 5.878], [1.051, 1.762, 14.124], [9.461, 0.794, 8.725], [3.743, 1.508, 8.85], [9.966, 0.881, 7.195], [5.708, 8.898, 11.809], [0.534, 10.145, 6.882], [2.902, 4.169, 6.026], [2.411, 9.718, 8.622], [6.201, 6.373, 9.99], [6.595, 4.036, 5.366], [1.625, 5.341, 15.046], [0.008, 2.388, 6.918], [6.662, 9.265, 15.982], [8.363, 9.419, 10.081], [1.9, 6.315, 12.544], [3.496, 7.636, 11.065], [0.559, 6.25, 8.733], [9.084, 4.483, 5.965], [3.222, 10.036, 14.433], [1.488, 8.949, 7.536], [4.343, 3.897, 9.737], [8.576, 0.774, 6.385], [6.12, 1.372, 5.703], [6.996, 5.216, 7.666], [7.029, 0.372, 6.639], [1.894, 7.226, 11.16], [2.605, 8.134, 6.65], [6.599, 0.377, 8.264], [6.583, 7.89, 6.193], [1.877, 2.211, 17.762], [9.936, 9.138, 15.65], [6.586, 5.695, 23.321], [1.667, 0.447, 21.515], [4.384, 3.944, 19.171], [2.778, 9.194, 21.797], [5.763, 3.788, 17.68], [9.444, 3.945, 21.317], [2.943, 4.015, 17.717], [1.757, 5.716, 18.014], [6.707, 4.127, 14.472], [9.541, 3.959, 19.166], [4.144, 2.197, 23.285], [0.882, 9.114, 16.877], [0.192, 0.444, 22.902], [4.197, 0.448, 21.321], [9.393, 2.197, 23.276], [2.781, 2.197, 21.806], [8.028, 5.694, 21.793], [9.391, 5.7, 23.272], [6.588, 9.19, 23.322], [3.346, 0.95, 17.479], [1.335, 2.195, 23.329], [5.443, 0.441, 22.906], [4.195, 3.944, 21.322], [0.471, 7.198, 17.469], [5.927, 6.179, 16.142], [6.914, 3.942, 21.514], [4.201, 7.381, 19.279], [5.441, 7.442, 22.9], [3.81, 4.646, 13.41], [5.442, 3.943, 22.907], [8.03, 2.194, 21.799], [8.224, 3.847, 17.611], [2.962, 5.694, 19.701], [1.664, 3.945, 21.516], [5.48, 5.717, 19.22], [5.983, 0.172, 18.411], [9.442, 7.444, 21.31], [6.914, 0.443, 21.512], [0.287, 5.609, 19.417], [8.172, 7.319, 17.731], [6.87, 2.088, 18.121], [0.189, 3.945, 22.905], [7.32, 9.217, 17.924], [2.778, 5.696, 21.799], [1.334, 5.697, 23.323], [9.446, 0.448, 21.314], [8.233, 5.604, 19.617], [4.192, 7.442, 21.315], [6.587, 2.191, 23.326], [4.206, 0.56, 19.211], [8.286, 2.218, 19.67], [0.304, 2.357, 19.133], [9.802, 0.525, 19.118], [2.911, 2.212, 19.646], [5.442, 2.244, 19.556], [8.424, 0.502, 17.705], [3.327, 9.226, 19.655], [0.189, 7.444, 22.897], [8.278, 9.146, 19.698], [1.661, 7.445, 21.505], [4.144, 9.193, 23.272], [8.028, 9.194, 21.791], [6.918, 5.512, 17.804], [6.514, 1.549, 16.101], [6.912, 7.444, 21.504], [1.336, 9.192, 23.322], [9.627, 7.348, 19.134], [9.393, 9.195, 23.267], [4.142, 5.697, 23.277], [9.694, 4.122, 14.789], [9.175, 9.925, 14.196], [4.655, 8.038, 16.131], [0.144, 9.155, 18.91], [0.881, 8.459, 11.091], [3.153, 7.156, 17.575], [8.747, 5.508, 11.887], [0.682, 0.562, 17.456], [5.623, 8.139, 18.185], [3.787, 6.755, 14.576], [9.922, 9.59, 11.228], [7.394, 4.661, 12.834], [2.303, 0.779, 14.147], [2.592, 9.183, 15.675], [8.206, 3.731, 9.993], [7.41, 7.664, 11.506], [6.222, 6.198, 12.888], [4.629, 5.256, 11.234], [5.377, 5.454, 14.472], [8.193, 2.533, 14.734], [7.499, 0.33, 14.131]]}, "run_times": ["melt and quench of 2 cells with the learned potential PET-MAD, 64 runs (164 atoms): 2,057 to 6,006 s each on 4 vCPUs (AMD EPYC, Intel Xeon).", "r²SCAN relaxation in VASP, 128 runs (164 atoms): 803 to 10,857 s each on 16 vCPUs (AMD EPYC, Intel Xeon).", "HSE06 single point in VASP, 4 runs (164 atoms): 1,574 to 2,315 s each on 16 vCPUs (AMD EPYC, Intel Xeon)."]}